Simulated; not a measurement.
{"formula": "RbK2AcF6", "space_group": "C2/m", "property": "band gap", "method": {"name": "HSE06, without phonons or spin–orbit coupling, but for the values that name the coupling", "program": "dft"}, "notes": ["The change that spin–orbit coupling makes to the gap is from HSE06 made self-consistent with it.", "Coordinates of k are in the reciprocal axes of the conventional cell."], "structure": {"cell": {"a": 11.715, "b": 6.913, "c": 6.735, "beta": 124.07}, "sites": [["Rb", "2a", 0, 0, 0], ["K", "4i", 0.2503, 0, 0.8003], ["Ac", "2d", 0, 0.5, 0.5], ["F", "4i", 0.2774, 0, 0.4434], ["F", "8j", 0.0907, 0.2641, 0.8176]], "relaxed_in": "r²SCAN", "starting_structure": "a calculated one from the Alexandria database"}, "values": {"band_gap_eV": 7.39, "gap_type": "indirect, but nearly direct", "valence_top_at": "zone-boundary point k = (1, 0, 0)", "conduction_bottom_at": "Γ", "least_direct_gap_eV": 7.4, "least_direct_gap_at": "Γ", "band_gap_with_spin_orbit_eV": 7.17, "gap_type_with_spin_orbit": "direct, or nearly so", "least_direct_gap_with_spin_orbit_eV": 7.17}, "ground_state": {"method": "r²SCAN", "program": "dft", "energy_above_hull_meV_per_atom": 109, "band_gap_eV": 6.15, "band_gap_with_spin_orbit_eV": 5.98, "magnetic_order": "none"}, "notes_on_the_results": {"on_the_method": {"known_error": "In our tests on 19 halides to which it gave over 6 eV, HSE06 was 2 eV narrower than the measured gap on average."}}, "run_times": {"this_property": ["HSE06 single point with band energies (10 atoms, 3×3×3 k-mesh, bands at 6 k-points): 9 s on 16 vCPUs (AMD EPYC).", "HSE06 single point (10 atoms, 16 k-points): 6 s on 16 vCPUs (AMD EPYC).", "HSE06+SOC single point (10 atoms, 16 k-points): 93 s on 16 vCPUs (AMD EPYC).", "Together these used 29 vCPU-minutes."]}}